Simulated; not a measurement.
{"formula": "La2Mg4RhAu", "space_group": "Amm2", "property": "optical response and colour of a metal", "method": {"name": "r²SCAN", "program": "dft", "known_error": "In our tests on 21 metals, its reflectance near 633 nm missed the measured one by 4 percentage points in the median, but by 19 to 28 in copper, TiN and AuAl₂, and in an earlier test by 38 in VN."}, "notes": ["The spectrum is that of independent particles, without local fields or spin–orbit coupling. The free electrons' damping isn't calculated, but taken as 0.1 eV. The transitions between bands are smeared by 0.1 eV, and their lifetimes, which would smooth peaks and dips, are left out.", "A reflectance is a flat surface's at normal incidence, and the colour is that of its mirror reflection in daylight. They and ε are means over polarisations. The film is free-standing and has that mean ε, and the sunlight is AM1.5G. The sphere is far smaller than the wavelength, and a value for a range is a mean over photon energy.", "r²SCAN misplaces the f levels of La, so the transitions from or to them are unreliable.", "The lowest plasmon is taken as the first energy at which ε₁ rises through zero with an ε₂ under 2, or under 5 if that zero is sharp. The strongest peak of energy loss can lie far higher. Over 8 eV ε₁ often grazes zero, so the plasmon can be many eV wide, and another zero could have counted. Its energy hasn't been tested against measurement."], "values": {"unscreened_plasma_energy_of_free_electrons_eV": 2.96, "least_unscreened_plasma_energy_over_polarisations_eV": 2.17, "polarisation_of_plasmon_and_onset": "along b", "lowest_plasmon_eV": 11.1, "interband_onset_eV": null, "reflectance_percent": {"450 nm": 58, "550 nm": 59, "633 nm": 58, "650 nm": 58}, "permittivity_at_633_nm": {"ε1": -3.3, "ε2": 21}, "interband_ε2": {"0.5 eV": 73, "0.75 eV": 42, "1 eV": 31, "1.25 eV": 25, "1.5 eV": 21, "2 eV": 21, "3 eV": 9.4, "5 eV": 4.7}, "plasmonic_quality_−ε1/ε2_at_633_nm": 0.16, "colour_CIELAB": {"L*": 81, "a*": 0, "b*": 1, "C*": 1}, "sunlight_absorbed_by_an_opaque_piece_percent": 39, "daylight_through_a_10_nm_film_percent": 25, "width_of_hyperbolic_range_eV": 0.0, "absorption_of_a_small_sphere_in_water_um2_per_um3": {"400 to 700 nm": 20, "700 to 1350 nm": 5.8}, "mean_interband_ε2_from_800_to_2500_nm": 35}, "structure": {"cell": {"a": 8.186, "b": 4.494, "c": 10.426}, "sites": [["La", "2a", 0, 0, 0], ["La", "2b", 0.5, 0, 0.1088], ["Mg", "4c", 0.1897, 0, 0.7059], ["Mg", "4c", 0.2965, 0, 0.3923], ["Rh", "2a", 0, 0, 0.2506], ["Au", "2b", 0.5, 0, 0.8211]], "relaxed_in": "r²SCAN", "starting_structure": "a calculated one from the Open Quantum Materials Database"}, "ground_state": {"method": "r²SCAN", "program": "dft", "energy_above_hull_meV_per_atom": 0, "magnetic_order": "none"}, "notes_on_the_results": {"notes": ["The free electrons' plasma energy is 2.96 eV (2.7 along a, 3.8 along b and 2.2 along c). The plasmon is given for light polarised along b, where the crystal conducts best. With the transitions between bands, the lowest plasmon lies at 11.10 eV, where that polarisation's ε₁ rises through zero and ε₂, with the free electrons' part, is 0.70.", "For light polarised along b, the ε₂ of the transitions between bands is already over 1 at 0.3 eV, the lowest energy that is looked at, so no onset is given. A clear window, in which it stays under 1 just above the plasmon, is looked for only where the plasmon lies under 5 eV.", "At 633 nm, by axis, ε is −0.87 + 17i along a, −8.5 + 17i along b and −0.58 + 28i along c. Depending on the polarisation, it reflects 52% along a, 63% along b and 59% along c, a contrast of 11 points.", "The absorption of a small sphere of it in water has no strong, clear peak between 0.5 and 5 eV, but rises to 93 μm² per μm³ by 5 eV. The sphere's plasmon needs ε₁ near −3.5 and a small ε₂.", "From 0.85 eV to 1.92 eV, ε₁ is negative for one polarisation and positive for another. But to count as hyperbolic it has to be larger in size than ε₂ in both, and no such range is 0.05 eV wide. Within that stretch it comes nearest at 1.44 eV, where ε is −6.4 + 16i along a, −9.6 + 24i along b and 7.1 + 26i along c."]}, "run_times": {"this_property": ["r²SCAN single point with independent-particle optics (8 atoms, 400 k-points, 200-point k-mesh for the optics, 133 bands, k·p interpolation between the k-points): 2.2 min on 4 vCPUs (AMD EPYC)."]}}